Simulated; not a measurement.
{"formula": "InTe", "space_group": "Fm-3m", "property": "electron–phonon coupling and superconductivity", "method": {"name": "Harmonic phonons and their coupling to the electrons by linear response in r²SCAN, without spin–orbit coupling, and then the isotropic Eliashberg equations, with an assumed μ* of 0.13, the conventional value (arXiv:cond-mat/9604124), which we take at the phonons' root mean square energy", "program": "dft", "known_error": "In our tests on 39 superconductors it gave 0.3 to 5.5 times the measured transition temperature, and typically 1.3 times, on 20 its λ was typically 1.5 times the value inferred from experiment, and a few metals that hardly superconduct, or don't, got transitions of up to 12 K."}, "notes": ["The mesh of phonons stands for a supercell 13 Å wide. The electrons' smearing of 0.4 eV, with which the phonons were calculated, can hide a weak charge-density wave. For the sums over the Fermi surface, the phonons and their coupling were interpolated onto a much denser mesh.", "Our own script gets the gap at 0 K, which is Δ and not 2Δ, from the isotropic transition by Mitrović's fit, the coherence length from that gap, and the penetration depth from λ and the plasma energy, as means over directions for a crystal without defects.", "The remaining notes are on the crystal's structure and ground state.", "The measured crystal that matches it was made under high pressure, and may be only metastable at normal pressure.", "A real form can lie above another if it is made at high pressure or temperature. DFT can also misrank two forms, as r²SCAN puts rutile above anatase, and hcp Co above bcc."], "caution": "The crystal's structure or ground state is in some doubt; see the notes after the results.", "structure": {"cell": {"a": 6.19}, "sites": [["In", "4a", 0, 0, 0], ["Te", "4b", 0.5, 0.5, 0.5]], "relaxed_in": "r²SCAN+rVV10", "starting_structure": "a measured one from the Crystallography Open Database"}, "values": {"electron_phonon_coupling_lambda": 0.79, "lambda_by_the_element_that_moves": {"In": 0.37, "Te": 0.42}, "three_lowest_branches_share_of_lambda_percent": 62, "most_strongly_coupled_share_of_the_zone_that_gives_half_of_lambda_percent": 37, "superconducting_temperature_K": 3.3, "superconducting_temperature_at_other_mu_star_K": {"0.10": 4.3, "0.16": 2.5}, "superconducting_temperature_anisotropic_K": 3.4, "superconducting_temperature_by_mcmillans_formula_K": 3.5, "superconducting_temperature_by_allen_and_dynes_formula_K": 3.6, "superconducting_gap_meV": 0.53, "gap_spread_percent": 28, "london_penetration_depth_nm": 40, "coherence_length_nm": 240, "sommerfeld_coefficient_with_phonon_enhancement_mJ_per_K2_per_mol_of_formula_units": 3.7, "states_of_both_spins_at_fermi_level_per_eV_per_atom": 0.44, "plasma_energy_eV": 6.6, "root_mean_square_fermi_speed_1e6_m_per_s": 1.08, "coupling_weighted_logarithmic_mean_phonon_energy_meV": 8.2, "coupling_weighted_root_mean_square_phonon_energy_meV": 9.4, "lambda_times_mean_square_phonon_energy_meV2": 70, "phonon_energy_below_which_half_of_lambda_lies_meV": 9.6, "highest_phonon_energy_meV": 15}, "measured": ["The measured electron–phonon coupling is 0.63, by McMillan's formula, on a polycrystal (Kriener et al., arXiv:2206.03705, 2022).", "The measured superconducting critical temperature is 3.51 K, by magnetisation, on a polycrystal (Kriener et al., arXiv:2206.03705, 2022).", "The coupling isn't measured directly. It is fitted to a tunnelling spectrum, or worked out from the critical temperature with an assumed Coulomb repulsion.", "Measured: electron–phonon coupling constant 0.78 (polycrystal, by McMillan's formula, McMillan equation from Tc and calorimetric Debye temperature).", "Measured: electron–phonon coupling constant 0.63 (cubic rocksalt, by McMillan's formula, specific heat with McMillan formula).", "Measured: superconducting temperature 2.2 K (B1).", "Measured: superconducting temperature 3.5 K (NaCl type, high-pressure phase, approximate)."], "ground_state": {"method": "r²SCAN+rVV10", "program": "dft", "energy_above_hull_meV_per_atom": 48, "magnetic_order": "none"}, "notes_on_the_results": {"notes": ["The values aren't for the structure given, but for the one to which it relaxes again in r²SCAN without dispersion forces, where its volume is 1.9% larger.", "The anisotropic transition temperature is from equations that let the gap vary over the Fermi surface, and follow the density of states away from the Fermi level. At a quarter of that temperature, the middle 90% of the states at the Fermi level have gaps of 0.42 to 0.57 meV, a spread of 28% of their mean.", "With an eighth of the points on the mesh for the Fermi surface, λ comes out 2% higher, and the transition 0.2 K higher. The full mesh's density of states is within 3% of the converged one. The phonons' own mesh wasn't refined. The phonons were calculated directly at none of the wavevectors that would double the primitive cell, so an instability there could be missed.", "The remaining notes are on the crystal's structure and ground state.", "The crystal lies 48 meV per atom above another structure of this formula, one built by analogy with a form of InSe, in space group R3m."]}, "run_times": {"this_property": ["r²SCAN single point (2 atoms, 6×6×6 k-mesh): 4 s on 4 vCPUs (AMD EPYC).", "r²SCAN relaxation, 2 runs (2 atoms): 7 s (12×12×12 k-mesh, 4 steps) and 7 s (15×15×15 k-mesh, 3 steps) on 4 vCPUs (AMD EPYC).", "r²SCAN DFPT electron–phonon coupling with its ground state, Boltzmann resistivity and Eliashberg equations (2 atoms, 9×9×9 k-mesh, 3×3×3 q-mesh, 22×22×22 fine k- and q-mesh): 3.7 min on 16 vCPUs (AMD EPYC).", "Together these used 61 vCPU-minutes."]}}